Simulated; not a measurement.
{"formula": "Na2MoF8", "space_group": "P1", "property": "refractive index and optical absorption", "method": {"name": "r²SCAN by independent particles, moved to HSE06's gap, without excitons, local fields, phonons or spin–orbit coupling", "program": "dft", "known_error": "In our tests on 54 crystals with direct gaps over 1.2 eV, it missed the refractive index measured below the gap by 3% on average, while Abbe numbers were about a quarter too high, and absorption near the edge was often only half the measured."}, "notes": ["The onsets share the error of HSE06's gap. We have no test on such crystals, and in our tests on other compounds of early transition metals HSE06 was usually wider than the measured gap, mostly an edge of absorption, by 0.4 to 1.0 eV.", "Coordinates of k are in the reciprocal axes of the conventional cell.", "The remaining notes are on the crystal's structure and ground state.", "The gap of a halide in r²SCAN is typically 25 to 35% too narrow, by our tests."], "caution": "Some of these results are doubtful; see the notes after them.", "values": {"refractive_index_at_long_wavelengths": 1.6, "electronic_permittivity": 2.57, "refractive_index_at_589_nm": 1.63, "refractive_index_at_589_nm_by_polarisation": {"at 44° from a": 1.61, "at 36° from b": 1.63, "nearly perpendicular to the ab plane": 1.63}, "birefringence_at_long_wavelengths": 0.019, "birefringence_at_589_nm": 0.019, "abbe_number": 36, "onset_of_direct_absorption_at_1_per_μm_eV": 5.04, "onset_above_band_gap_eV": 0.61, "onset_of_direct_absorption_at_10_per_μm_eV": 5.25, "direct_absorption_at_589_nm_per_μm": 0, "efficiency_of_an_ideal_solar_cell_0.5_μm_thick_by_direct_absorption_percent": 0.0}, "structure": {"cell": {"a": 5.108, "b": 5.18, "c": 6.355, "alpha": 113.78, "beta": 108.56, "gamma": 97.23}, "sites": [["Na", "1a", 0, 0, 0], ["Na", "1a", 0.5787, 0.6959, 0.3248], ["Mo", "1a", 0.1957, 0.3461, 0.6518], ["F", "1a", 0.2108, 0.6474, -0.0228], ["F", "1a", 0.3162, 0.0143, 0.5071], ["F", "1a", 0.2808, 0.3916, 0.3824], ["F", "1a", 0.4099, 0.2622, 0.9238], ["F", "1a", 0.5622, 0.6225, 0.8032], ["F", "1a", 0.864, 0.0769, 0.3221], ["F", "1a", 0.9009, 0.1505, 0.7076], ["F", "1a", 0.9769, 0.5965, 0.5847]], "relaxed_in": "r²SCAN", "starting_structure": "a guess, made by putting other elements into another crystal's structure, and relaxing or resizing it with learned potentials"}, "ground_state": {"method": "r²SCAN", "program": "dft", "energy_above_hull_meV_per_atom": 0, "magnetic_order": "none"}, "notes_on_the_results": {"notes": ["Every transition is moved up by 1.48 eV, which makes the least direct gap 4.43 eV, as in HSE06. That is also its band gap.", "The transition across r²SCAN's least direct gap, at the zone-boundary point k = (0, 0, 0.5), is forbidden or nearly so: its Kane energy 2|p|²/m is under 0.01 eV. No transition at that point up to 3.0 eV higher has a mean Kane energy of 1 eV.", "Direct absorption that is under 1 per μm, but can still matter in a thick piece, begins at the least direct gap of 4.43 eV.", "Some polarisation reaches 1 per μm at 4.56 eV, but from 4.68 to 5.02 eV none does, and only at 5.10 eV do they all. The first polarisation lies at 48° from b and the last at 35° from b, 39° apart. In between, the strongest absorption falls back to 0.00 per μm, at 4.91 eV.", "Up to 11 eV, the mean ε₂, smoothed by 0.1 eV, has peaks of 0.56 at 5.3 eV, 1.8 at 6.1 eV, 1.8 at 6.5 eV and 5.5 at 9.1 eV.", "A weaker band lies below the main absorption, and the onset at 1 per μm may be either's.", "The remaining notes are on the crystal's structure and ground state.", "The crystal's relaxation moved far from the starting structure."]}, "run_times": {"this_property": ["HSE06 single point with band energies (11 atoms, 80 k-points, bands at 4 k-points): 17 s on 16 vCPUs (AMD EPYC).", "r²SCAN single point with independent-particle optics (11 atoms, 144 k-points, 81 bands, k·p interpolation between the k-points): 60 s on 4 vCPUs (Intel Xeon).", "r²SCAN single point with independent-particle optics (11 atoms, 144 k-points, 1 k-point for the optics, 23 empty bands): 30 s on 4 vCPUs (Intel Xeon).", "Together these used 11 vCPU-minutes."]}}